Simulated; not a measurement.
{"formula": "Mg6GaAl2", "space_group": "C2/c", "property": "orbital make-up of the electronic states", "method": {"name": "r²SCAN, with Löwdin's projections of the states", "program": "our DFT code", "known_error": "In our tests on 61 crystals, our DFT code and VASP agreed within 0.05 eV on a centre and 1 point on a share nine times in ten, but another choice of orbitals often changes a share by 10 to 60% of itself, and typically moves a centre by 0.1 eV, or by 0.3 for an early metal's d and 0.7 for a metal's p."}, "notes": ["Our DFT code projects the states on free atoms' orbitals, made orthogonal by Löwdin's method, and our own script averages over energy, so counts and shares are approximate.", "A shell's centre is the mean energy of the middle 80% of its filled states, over all its element's atoms, and its marks are the means around their 10% and 90% points. Its count includes its share of the bonds, so a formally empty shell has one too.", "Energies are from the Fermi level, and states are counted down to −17 eV. A shell may have gaps between its marks, so its centre is a mean and needn't be a level. Weight in a distant band can pull a mark far out, and the centre too.", "Densities of states are of both spins, and are converged to about 5%, except beside narrow peaks and in dips. Those at the Fermi level are averaged over about 0.1 eV, so beside a steep edge they take in its tail."], "caution": "Some of these results are doubtful; see the notes after them.", "structure": {"cell": {"a": 10.609, "b": 12.259, "c": 5.719, "beta": 96.46}, "sites": [["Mg", "8f", 0.0333, 0.2054, 0.0086], ["Mg", "8f", 0.1516, 0.4131, 0.7846], ["Mg", "8f", 0.2471, 0.3313, 0.2981], ["Ga", "4e", 0, 0.4024, 0.25], ["Al", "8f", 0.1122, 0.0135, 0.3855]], "relaxed_in": "r²SCAN", "starting_structure": "a calculated one from the Alexandria database"}, "values": {"filled_shells": {"Ga 4s": {"electrons_per_atom": 1.7, "centre_eV": -6.24, "lower_mark_eV": -8.2, "upper_mark_eV": -2.1}, "Ga 4p": {"electrons_per_atom": 3.5, "centre_eV": -2.46, "lower_mark_eV": -5.2, "upper_mark_eV": -0.5}, "Al 3p": {"electrons_per_atom": 2.9, "centre_eV": -3.27, "lower_mark_eV": -6.7, "upper_mark_eV": -0.7}}, "states_at_the_fermi_level_per_eV_per_atom": 0.37, "mean_states_per_eV_per_atom_in_ranges_from_the_fermi_level": {"−1.5 to 0 eV": 0.36, "−0.3 to 0 eV": 0.37, "0 to 0.3 eV": 0.38, "0 to 1.5 eV": 0.4}, "shares_at_the_fermi_level_percent": {"Al 3p": 23, "Ga 4p": 18, "Ga 4s": 2, "the rest": 58}, "states_at_the_fermi_level_per_eV_per_atom_of_its_element": {"Ga 4s": 0.059, "Ga 4p": 0.59, "Al 3p": 0.38}}, "ground_state": {"method": "r²SCAN", "program": "our DFT code", "energy_above_hull_meV_per_atom": 65, "magnetic_order": "none"}, "notes_on_the_results": {"notes": ["Within 1.5 eV of the Fermi level the density of states, per eV and atom and averaged over about 0.1 eV, is highest (0.43) at +1.00 eV. Within 1.5 eV of the Fermi level it is lowest (0.34) at −0.40 eV.", "The rest of the states lies in shells that aren't named, such as most elements' outer s, or in no orbital, as between the atoms. At the Fermi level it is so large that the named shells are a poor description. Most metals' empty p shells aren't projected on, so their neighbours' counts and shares take in part of that weight."]}, "run_times": {"this_property": ["Our DFT code, r²SCAN single point with density of states (18 atoms, 150 k-points, 972-point k-mesh for the density of states): 50 s on 16 vCPUs (AMD EPYC)."]}}